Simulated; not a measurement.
{"formula": "KMgBi", "space_group": "P4/nmm", "property": "relaxed structure and formation energy", "method": {"name": "r²SCAN+rVV10", "program": "dft", "known_error": "On compounds with a large volume per atom in our tests, it missed measured formation enthalpies by 0.06 eV per atom and volumes by 1.7% on average. Its competing phases and elements may have used one too. Put on one zero, their energies agreed within 0.13 meV per atom in nine of ten, but about one magnetic run in fifty ended in another state."}, "notes": ["A learned potential took the relaxation's first steps, and DFT finished it. No distortion of lower symmetry was looked for, except any that an order of spins or orbitals brings, so the crystal may be unstable against one.", "The values with spin–orbit coupling rest on a further run, with no atom moved. All the others leave it out. In our tests on four compounds of Pb, formation energies lay 0.12 eV per atom below measured enthalpies on average without the coupling, and 0.03 below with it.", "The hull is built from a list of measured and predicted phases of these elements, in the same method. Most of those were relaxed by a learned potential and then loosely by DFT, which in a few left the potential's cell as it was.", "Without spin–orbit coupling, which lowers free atoms of Tl, Pb, Bi and Po, the cohesive energy is too high.", "The formation energy is relative to bcc K, hcp Mg and rhombohedral Bi.", "Our list of phases has no other structure of this formula, so none was compared.", "Its two gaps alone don't show whether spin–orbit coupling has inverted the bands.", "Without spin–orbit coupling, the gap in r²SCAN+rVV10 of a compound of Pb, Bi or Po can be far wider than the real one, as it is in PbTe and Bi₂Te₃.", "With spin–orbit coupling a gap in r²SCAN+rVV10 is usually too narrow, unless the bands are inverted, so it needn't be nearer the real one than the gap without."], "values": {"formation_energy_eV_per_atom": -0.622, "energy_above_hull_meV_per_atom": 0, "cohesive_energy_eV_per_atom": 2.38, "band_gap_eV": 0.98, "gap_is_direct": true, "least_direct_gap_eV": 0.98, "density_g_per_cm3": 4.57, "volume_Å3_per_atom": 32.99, "magnetic_order": "none", "formation_energy_with_spin_orbit_eV_per_atom": -0.599, "band_gap_with_spin_orbit_eV": 0.44, "least_direct_gap_with_spin_orbit_eV": 0.44, "dimensions_of_bonding": 3, "is_polar": false, "nearest_neighbours_Å": {"Mg–Bi": 2.98, "K–Bi": 3.65}, "neighbours": {"K": "5 Bi (4 at 3.65 and 1 at 3.69 Å), 4 Mg at 3.81 Å and 4 K at 4.25 Å", "Mg": "4 Bi at 2.98 Å, 4 Mg at 3.44 Å and 4 K at 3.81 Å", "Bi": "4 Mg at 2.98 Å and 5 K (4 at 3.65 and 1 at 3.69 Å)"}, "lowest_mixture_of_other_formulas": [{"formula": "KMg4Bi3", "space_group": "Cmcm", "share_of_atoms": 0.667, "formation_energy_eV_per_atom": -0.451, "structure_is_from": "our own calculations"}, {"formula": "K3Bi", "space_group": "P6_3/mmc", "share_of_atoms": 0.333, "formation_energy_eV_per_atom": -0.507, "structure_is_from": "the Materials Project"}], "energy_above_that_mixture_meV_per_atom": -153}, "measured": ["The measured band gap is about 0.02 eV, at 5.2 K, by scanning tunnelling spectroscopy, on a single crystal, taken here to be of the form with space group P4/nmm (Liu et al., arXiv:2106.10250, 2021).", "The measured Debye temperature is 212 K, from the low-temperature heat capacity, on a single crystal (Zhang et al., arXiv:1610.02699, 2016).", "The measured thermal conductivity of the lattice is 0.929 W/(m K), along c, at 300 K, by the heater-and-sink method, on a single crystal (Ochs et al., Advanced Materials, 2024).", "The measured thermal conductivity of the lattice is 3.4 W/(m K), in the basal plane, at 300 K, by the heater-and-sink method, on a single crystal (Ochs et al., Advanced Materials, 2024).", "A measured gap includes the effects of vibrations and of spin–orbit coupling, which usually narrow it, and an optical one is lower again by the exciton's binding. Where the gap is indirect, a value that isn't said to be direct or indirect may be the lowest direct gap.", "Measured: band gap 0.02 eV (single crystal, 5.2 K, scanning tunnelling spectroscopy)."], "structure": {"origin_choice": 2, "cell": {"a": 4.871, "c": 8.343}, "sites": [["K", "2c", 0.25, 0.25, 0.3505], ["Mg", "2a", 0.75, 0.25, 0], ["Bi", "2c", 0.25, 0.25, 0.7933]], "relaxed_in": "r²SCAN+rVV10", "before_relaxation": {"source": "a calculated one from the Materials Project", "space_group": "P4/nmm", "origin_choice": 2, "cell": {"a": 4.913, "c": 8.387}, "sites": [["K", "2c", 0.25, 0.25, 0.3481], ["Mg", "2a", 0.75, 0.25, 0], ["Bi", "2c", 0.25, 0.25, 0.7941]]}}, "notes_on_the_results": {"notes": ["The relaxed crystal is itself among the listed phases, one from the Materials Project, and the Materials Project or the COD lists a sample in its space group.", "No moments survive from a start with parallel spins.", "The band gap is direct, at Γ. The valence bands are as high at Z, to within 0.01 eV."]}, "run_times": {"relaxation_and_ground_state": ["r²SCAN+rVV10 single point, 3 runs (6 atoms): from 5 s (75 k-points) to 10 s (75 k-points, spin-polarised) on 4 vCPUs (AMD EPYC), summing to 22 s.", "r²SCAN+rVV10 relaxation (6 atoms, 100 k-points, 5 steps): 13 s on 4 vCPUs (AMD EPYC).", "r²SCAN+rVV10 single point with band energies, 6 runs (6 atoms, 128 k-points): from 5 s (bands at 6 k-points) to 12 s (bands at 73 k-points) on 4 vCPUs (AMD EPYC), summing to 43 s.", "r²SCAN+rVV10+SOC single point with band energies, 2 runs (6 atoms, 75 k-points): 6 s (bands at 11 k-points) and 7 s (with a search for the band edges over many further k-points) on 16 vCPUs (AMD EPYC).", "Together these used 8.7 vCPU-minutes."]}}